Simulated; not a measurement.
{"formula": "Ba4Ti2IrO10", "space_group": "Cmce", "property": "relaxed structure and formation energy", "method": {"name": "r²SCAN", "program": "Our DFT code, and our DFT code for spin–orbit coupling, in r²SCAN's locally collinear form", "known_error": "On oxides and halides in our tests, it missed measured formation enthalpies by 0.07 eV per atom and volumes by 1% on average. Its competing phases and elements may have used one too. Put on one zero, their energies agreed within 0.13 meV per atom in nine of ten, but about one magnetic run in fifty ended in another state."}, "notes": ["A learned potential took the relaxation's first steps, and DFT finished it. No distortion of lower symmetry was looked for, except any that an order of spins or orbitals brings, so the crystal may be unstable against one.", "The values with spin–orbit coupling rest on a further run, with no atom moved and the spins started along c. All the others leave it out. In our tests on six compounds, our DFT code and VASP differed by 0.01 eV per atom on average in the coupling's effect on the formation energy.", "The hull is built from a list of measured and predicted phases of these elements, in the same method. Most of those were relaxed by a learned potential and then loosely by DFT, which in a few left the potential's cell as it was.", "In our tests the cohesive energies of 22 transition metals missed by 0.4 eV per atom on average, and a compound carries its elements' errors in proportion.", "A label such as Ba1 counts that element's sites, in the structure's order.", "Our list of phases has no other structure of this formula, so none was compared.", "Its gap is called direct or indirect in the zone of the magnetic cell, which is twice as large as the crystal's primitive cell and folds its bands.", "The magnetic orders were compared without spin–orbit coupling, which is strong on Ir, and can change which is lowest.", "r²SCAN can choose the wrong magnetic order, or give one to a crystal that really has none."], "caution": "Some of these results are doubtful; see the notes after them.", "structure": {"cell": {"a": 5.811, "b": 13.402, "c": 13.032}, "sites": [["Ba", "8f", 0, 0.0312, 0.3603], ["Ba", "8f", 0, 0.2368, 0.1059], ["Ti", "8f", 0, 0.1359, 0.8458], ["Ir", "4a", 0, 0, 0], ["O", "8e", 0.25, 0.3807, 0.25], ["O", "8f", 0, 0.0363, 0.1479], ["O", "8f", 0, 0.2307, 0.3471], ["O", "16g", 0.226, 0.1103, 0.9624]], "relaxed_in": "r²SCAN", "before_relaxation": {"source": "a guess, made by putting other elements into another crystal's structure, and relaxing or resizing it with learned potentials", "space_group": "Cmce", "cell": {"a": 5.788, "b": 13.404, "c": 13.016}, "sites": [["Ba", "8f", 0, 0.0329, 0.3605], ["Ba", "8f", 0, 0.2374, 0.1066], ["Ti", "8f", 0, 0.133, 0.8469], ["Ir", "4a", 0, 0, 0], ["O", "8e", 0.25, 0.3816, 0.25], ["O", "8f", 0, 0.0374, 0.1494], ["O", "8f", 0, 0.2333, 0.3507], ["O", "16g", 0.2276, 0.1091, 0.9631]]}}, "values": {"formation_energy_eV_per_atom": -2.909, "energy_above_hull_meV_per_atom": 0, "cohesive_energy_eV_per_atom": 6.03, "band_gap_eV": 0.35, "gap_is_direct": false, "least_direct_gap_eV": 0.38, "density_g_per_cm3": 6.53, "volume_Å3_per_atom": 14.92, "magnetic_order": "antiferromagnetic", "kind_of_order_is_decided_in_this_method": true, "net_moment_μB_per_formula_unit": 0.0, "formation_energy_with_spin_orbit_eV_per_atom": -2.92, "band_gap_with_spin_orbit_eV": 0.55, "dimensions_of_bonding": 3, "is_polar": false, "nearest_neighbours_Å": {"Ti–O": 1.79, "Ir–O": 1.99, "Ba–O": 2.68}, "neighbours": {"Ba1": "10 O at 2.68 to 3.00 Å", "Ba2": "11 O at 2.74 to 3.40 Å", "Ti": "6 O (5 at 1.79 to 2.04 and 1 at 2.31 Å) [TiO₆ octahedron, uneven bonds, angles 79 to 99°]", "Ir": "6 O (2 at 1.99 and 4 at 2.04 Å) [IrO₆ octahedron, angles 80 to 100°]", "O1": "2 Ti at 1.93 Å (167° apart) and 4 Ba (2 at 2.87 and 2 at 3.06 Å)", "O2": "1 Ir at 1.99 Å, 1 Ti at 2.31 Å (Ir–O–Ti 78°) and 4 Ba (1 at 2.74, 1 at 2.77 and 2 at 2.91 Å)", "O3": "1 Ti at 1.79 Å and 5 Ba at 2.68 to 3.40 Å", "O4": "1 Ir at 2.04 Å, 1 Ti at 2.04 Å (Ir–O–Ti 83°) and 4 Ba at 2.74 to 3.00 Å"}, "shortest_distances_of_other_pairs_Å": {"Ti–Ir": 2.71, "Ba–Ti": 3.43, "Ba–Ir": 3.45, "Ba–Ba": 3.73, "Ti–Ti": 3.83}, "lowest_mixture_of_other_formulas": [{"formula": "Ba4TiIr2O10", "space_group": "Cmc2_1", "share_of_atoms": 0.5, "formation_energy_eV_per_atom": -2.459, "structure_is_by_analogy": true}, {"formula": "BaTiO3", "space_group": "R3m", "share_of_atoms": 0.294, "formation_energy_eV_per_atom": -3.408, "structure_is_from": "the Materials Project"}, {"formula": "Ba2TiO4", "space_group": "P2_1/c", "share_of_atoms": 0.206, "formation_energy_eV_per_atom": -3.286, "structure_is_from": "the Materials Project"}], "energy_above_that_mixture_meV_per_atom": -1}, "notes_on_the_results": {"notes": ["Through its 10 O, Ba1 shares faces with 7 Ba, 3 Ti and 2 Ir, an edge with 1 Ba, and corners with 6 Ba, 3 Ti and 1 Ir. Through its 11 O, Ba2 shares faces with 8 Ba, 4 Ti and 1 Ir, an edge with 1 Ba, and corners with 8 Ba, 1 Ti and 2 Ir. Through its 6 O, Ti shares faces with 7 Ba and 1 Ir, and corners with 4 Ba and 2 Ti (Ti–O–Ti 167°). Through its 6 O, Ir shares faces with 6 Ba and 2 Ti, and corners with 6 Ba.", "The formation energy is relative to bcc Ba, ω-Ti (lower in r²SCAN than its usual form), fcc Ir and O₂ molecules.", "The relaxed crystal is itself among the listed phases, one built by analogy with a form of Ba₄PtTi₂O₁₀.", "Without a U, the gap in r²SCAN of a compound with moments on an open d shell can be several times too narrow.", "Spin–orbit coupling takes its largest spin moment from 0.45 to 0.12 μB.", "The two runs' gaps are 0.56 eV with the coupling and 0.36 eV without it, and the gap that is given adds that change to the ground state's own. With the coupling, single spins ended up to 90° from their starting order and axis, so its changes include that.", "With spin–orbit coupling, Ir's spin density can point many ways within each atom, and r²SCAN has no unique form for that. The run with it takes the locally collinear form, which follows the spin's direction at each point. The gap and Ir's spin can depend strongly on that choice, and on the code. The projected form, which is our DFT code's default and takes only the spin along one axis, tends to give narrower gaps, and the multicollinear form wider ones. None is known to be the most accurate. We haven't tested this form's energies or densities of states against another code."]}, "run_times": {"relaxation_and_ground_state": ["The learned potential PET-MAD, first guess at the structure, which DFT may not use (34 atoms): 15 s on 4 vCPUs (Intel Xeon).", "Our DFT code, r²SCAN single point, 13 runs (spin-polarised): from 19 s (34 atoms, 48 k-points, light settings) to 1.9 min (68 atoms, 54 k-points, light settings) on 16 vCPUs (AMD EPYC), summing to 11 min.", "Our DFT code, r²SCAN single point (34 atoms, 48 k-points, light settings): 27 s on 4 vCPUs (AMD EPYC).", "Our DFT code, r²SCAN relaxation (34 atoms, 48 k-points, spin-polarised, 7 steps): 50 s on 16 vCPUs (AMD EPYC).", "Our DFT code, r²SCAN single point with band energies, 2 runs (68 atoms, 48 k-points, spin-polarised): 5.1 min (bands at 26 k-points) and 7.0 min (bands at 78 k-points) on 16 vCPUs (AMD EPYC).", "Our DFT code, r²SCAN single point with band energies (68 atoms, 12 k-points, bands at 15 k-points, spin-polarised): 3.6 min on 16 vCPUs (Intel Xeon).", "Our DFT code, r²SCAN+SOC single point with band energies (68 atoms, 12 k-points, bands at 15 k-points, with a search for the band edges over many further k-points): 17 min on 16 vCPUs (Intel Xeon).", "Together these used 12 vCPU-hours."]}}